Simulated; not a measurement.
{"formula": "ZnMo2O4", "space_group": "Fd-3m", "property": "electric field gradients and quadrupole couplings", "method": {"name": "r²SCAN+U (U = 2.7 eV on Mo)", "program": "dft", "known_error": "In our tests on 74 crystals, none a known magnet or with a U, 83 quadrupole couplings lay typically 10% from the measured ones, but small ones can be far off, and in four salts with nearly degenerate d orbitals Fe's Mössbauer splittings were mostly 1.6 to 3 times too large."}, "notes": ["The gradients are for atoms at rest. Vzz is the tensor's principal value of largest size. A coupling is the size of eQVzz/h, for the isotope's tabulated quadrupole moment Q (Stone, IAEA, INDC(NDS)-0833, 2021).", "The gradients are those of the magnetic state, whose order, uneven filling of the orbitals or slight distortion can give a site a gradient or an asymmetry that the structure's symmetry forbids. Where it makes a site's atoms differ, the largest is given. An NQR line leaves out the hyperfine field of that order, which would split it.", "The remaining notes are on the crystal's structure and ground state.", "The gap in r²SCAN+U may be too narrow, but a U on Mo or W can also open a gap in a crystal that is really a metal.", "r²SCAN+U can choose the wrong magnetic order, or give one to a crystal that really has none."], "caution": "The crystal's structure or ground state is in some doubt; see the notes after the results.", "values": {"sites": {"Zn": {"Vzz_1e21_V_per_m2": 1.12, "asymmetry": 0.51, "isotope": "67Zn", "quadrupole_coupling_size_MHz": 3.31, "highest_NQR_line_MHz": 0.95}, "Mo": {"Vzz_1e21_V_per_m2": 0.85, "asymmetry": 0.37, "isotope": "95Mo", "quadrupole_coupling_size_MHz": 0.45, "highest_NQR_line_MHz": 0.131}, "O": {"Vzz_1e21_V_per_m2": 3.0, "asymmetry": 0.04, "Vzz_axis": "towards a neighbouring Zn", "isotope": "17O", "quadrupole_coupling_size_MHz": 1.86, "highest_NQR_line_MHz": 0.557}}}, "structure": {"origin_choice": 2, "cell": {"a": 8.763}, "sites": [["Zn", "8a", 0.125, 0.125, 0.125], ["Mo", "16d", 0.5, 0.5, 0.5], ["O", "32e", 0.2558, 0.2558, 0.2558]], "relaxed_in": "r²SCAN+U (U = 2.7 eV on Mo)", "starting_structure": "a calculated one from the Materials Project"}, "ground_state": {"method": "r²SCAN+U", "program": "dft", "energy_above_hull_meV_per_atom": 0, "magnetic_order": "antiferromagnetic"}, "notes_on_the_results": {"notes": ["By Löwdin's projections, O's p orbital along the axis of Vzz holds 1.70 electrons, and the two across it 1.72 each on average. These counts move charge from anions to cations, so they compare only between sites with like neighbours, and to about 0.03 electron. So small an imbalance says little about the gradient.", "The remaining notes are on the crystal's structure and ground state.", "The crystal's relaxation began in space group R-3m with 14 atoms in the primitive cell, and ended within 0.03 Å of the higher symmetry of space group Fd-3m.", "In its magnetic order, a distortion strains the crystal by up to 0.9% and shifts atoms by up to 0.04 Å, which is averaged out in the structure that is given.", "A U works against bonds between atoms of Mo or W, and favours moments in their place: in our tests with r²SCAN, it removed the pairs of MoO₂'s measured structure, and took the real La₂Mo₂O₇ from 9 to 67 meV per atom above the hull. Here such atoms have moments and lie near enough to bond, so those moments, the structure and any gap may be false, and the crystal may seem more stable than it is."]}, "run_times": {"this_property": ["r²SCAN+U single point with electric field gradients (28 atoms, 108 k-points, spin-polarised): 32 s on 16 vCPUs (AMD EPYC).", "r²SCAN+U single point (28 atoms, 108 k-points, spin-polarised): 58 s on 16 vCPUs (Intel Xeon).", "Together these used 24 vCPU-minutes."]}}